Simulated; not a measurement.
{"formula": "Ca2Ir2Zn3", "space_group": "C2/m", "property": "electric field gradients and quadrupole couplings", "method": {"name": "r²SCAN", "program": "dft", "known_error": "These runs use's own PAW data, which differ from the ground state's."}, "notes": ["The gradients are for atoms at rest. Vzz is the tensor's principal value of largest size. A coupling is the size of eQVzz/h, for the isotope's tabulated quadrupole moment Q (Stone, IAEA, INDC(NDS)-0833, 2021). A site's number counts its element's sites in the structure's order.", "Spin–orbit coupling is left out, which can move the gradients at and beside Ir. In our tests it moved some heavy elements' by next to nothing, and Bi's in Bi₂Se₃ by over half."], "caution": "Some of these results are doubtful; see the notes after them.", "structure": {"cell": {"a": 10.32, "b": 4.189, "c": 7.008, "beta": 116.66}, "sites": [["Ca", "4i", 0.3564, 0, 0.2259], ["Ir", "4i", 0.3714, 0, 0.8035], ["Zn", "2a", 0, 0, 0], ["Zn", "4i", 0.1566, 0, 0.4309]], "relaxed_in": "r²SCAN", "starting_structure": "a calculated one from the Open Quantum Materials Database"}, "values": {"sites": {"Ca": {"Vzz_1e21_V_per_m2": -4.01, "asymmetry": 0.6, "isotope": "43Ca", "quadrupole_coupling_size_MHz": 3.96, "highest_NQR_line_MHz": 0.816}, "Ir": {"Vzz_1e21_V_per_m2": 23.3, "asymmetry": 0.51, "Vzz_axis": "at 87° to its shortest bond (to Zn)", "isotope": "191Ir", "quadrupole_coupling_size_MHz": 460, "highest_NQR_line_MHz": 240}, "Zn1": {"Vzz_1e21_V_per_m2": 10.1, "asymmetry": 0.47, "isotope": "67Zn", "quadrupole_coupling_size_MHz": 29.7, "highest_NQR_line_MHz": 8.56}, "Zn2": {"Vzz_1e21_V_per_m2": 8.41, "asymmetry": 0.33, "isotope": "67Zn", "quadrupole_coupling_size_MHz": 24.8, "highest_NQR_line_MHz": 7.29}}}, "ground_state": {"method": "r²SCAN", "program": "dft", "energy_above_hull_meV_per_atom": 46, "magnetic_order": "none"}, "notes_on_the_results": {"notes": ["By Löwdin's projections in the DFT code, Ir's d orbitals hold 8.52 electrons, and dxy + dx²−y² − (dxz + dyz)/2 − dz² is −0.12, with z along the axis of Vzz. These counts move charge from anions to cations, so they compare only between sites with like neighbours, and to about 0.03 electron. A positive imbalance makes Vzz more positive, but uneven p orbitals, which aren't counted, often outweigh it.", "The gradient at Ir is less sure than the known error says.", "At Ca, Zn1 and Zn2, a coarser mesh of k-points may change the gradient by up to a quarter, or by 0.04 × 10²¹ V/m² where it is small."]}, "run_times": {"this_property": ["r²SCAN single point with electric field gradients (7 atoms, 2,916 k-points): 28 s on 16 vCPUs (Intel Xeon).", "r²SCAN single point with electric field gradients on a coarser k-mesh as a check (7 atoms, 1,323 k-points): 32 s on 4 vCPUs (Intel Xeon).", "r²SCAN single point (7 atoms, 672 k-points): 12 s on 16 vCPUs (AMD EPYC).", "Together these used 13 vCPU-minutes."]}}